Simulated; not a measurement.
{"formula": "MgAl2Se4", "space_group": "R-3m", "property": "point defect", "of": {"defect": "interstitial Al"}, "method": {"name": "r²SCAN+rVV10 supercell at one k-point, searched from several starting structures in PBEsol, corrected for its size, and set against HSE06's band edges", "program": "VASP 6.6.1, with our DFT code for the band edges and the permittivity, and pydefect 0.10.1 for the correction", "known_error": "This sort of defect wasn't checked systematically, but donors' levels deeper than 0.1 eV were 0.4 eV from measured ones on average, and anion vacancies' 0.6 eV; formation energies were 0.5 eV off for Schottky and Frenkel pairs, nearly all in halides, and a like calculation of neutral oxygen vacancies was 0.8 eV off."}, "notes": ["Charges from +3 to +1 were calculated, in a supercell of 49 atoms whose images lie 10.3 Å apart. There, at one mean-value k-point, away from Γ, VASP relaxed eight defect structures with PBEsol, and then, with r²SCAN+rVV10, the best at each charge that the defect held. A relaxation stops, often at its first step in the second functional, once it is predicted to gain under 4 meV more in the first or 8 meV in the second, and that gain is counted. One that runs out of steps may have up to 50 meV left. The size correction (after Kumagai and Oba) uses a static permittivity of 6.4 to 9.0 by axis.", "The remaining notes are on the crystal's structure and ground state.", "The gap in r²SCAN+rVV10 is typically 20 to 30% too narrow, by our tests."], "caution": "Some of these results are doubtful; see the notes after them.", "values": {"host_band_gap_eV": 2.08, "stable_charges": [3, 2, 1, 0], "further_charges_may_be_stable": true, "transition_levels": [{"charges": "+3/+2", "above_valence_band_eV": 0.53, "below_conduction_band_eV": 1.55}, {"charges": "+2/+1", "above_valence_band_eV": 0.68, "below_conduction_band_eV": 1.41}, {"charges": "+1/0", "above_valence_band_eV": 2.04, "below_conduction_band_eV": 0.04, "kind": "shallow donor"}], "formation_energy_with_fermi_level_at_valence_band_top_eV": {"+3": -1.13, "+2": -0.59, "+1": 0.08, "0": 2.12}, "formation_energy_with_fermi_level_in_mid_gap_eV": 1.12, "growth_for_these_energies": {"favours_the_defect": "most", "chemical_potentials_from_elements_at_0_K_eV": {"Al": 0.0}, "in_equilibrium_with": ["elemental Al"]}, "opposite_growth": {"chemical_potentials_from_elements_at_0_K_eV": {"Al": -2.39}, "in_equilibrium_with": ["solid Al₂Se₃ (structure by analogy)", "solid MgSe from the Materials Project", "solid MgSe₂ from the Materials Project"], "adds_to_formation_energy_eV": 2.39}, "unpaired_electrons": {"+3": 0, "+2": 1, "+1": 0}, "capture_of_a_carrier": {"charge_before": 2, "captures": "electron", "zero_phonon_line_eV": 1.4, "relaxation_energy_eV": 0.68, "mean_phonon_energy_meV": 33, "huang_rhys_factor": 20.8, "classical_barrier_to_nonradiative_capture_eV": 0.2, "emission_peak_if_radiative_eV": 0.73, "emission_width_at_300_K_eV": 0.47}}, "structure": {"cell": {"a": 3.875, "c": 38.693}, "sites": [["Mg", "3a", 0, 0, 0], ["Al", "6c", 0, 0, 0.2372], ["Se", "6c", 0, 0, 0.1234], ["Se", "6c", 0, 0, 0.2962]], "relaxed_in": "r²SCAN+rVV10", "starting_structure": "a calculated one from the Materials Project"}, "ground_state": {"method": "r²SCAN+rVV10", "program": "our DFT code", "energy_above_hull_meV_per_atom": 23, "magnetic_order": "none"}, "notes_on_the_results": {"notes": ["Aligned by the mean electrostatic potential, HSE06's valence-band top lies 0.32 eV below r²SCAN+rVV10's, and its conduction-band bottom 0.03 eV above r²SCAN+rVV10's, whose gap is 1.73 eV with the supercell's settings. Unless it is said below, a deep level stays put while those edges move, so its depth changes by that edge's shift.", "The level (+1/0) is shallow: no supercell had that charge, and a hydrogen-like model with a calculated band mass of 0.21 free-electron masses binds it by roughly 0.044 eV.", "At a charge of +3, it has 4 Se at 2.31 to 2.50 Å. At a charge of +2, with one unpaired electron and 33% of the atoms' spin on one Al, it has 3 Se at 2.34 Å. At a charge of +1, it has 3 Se at 2.37 Å and 3 Al at 2.69 to 2.72 Å.", "These energies put the crystal 3 meV per atom above its competing phases of other formulas, which is within the functional's error, so it is taken as level with them, which narrows the chemical potentials' range or fixes them.", "At a charge of +2 the defect can capture an electron from the conduction-band bottom, which frees 1.40 eV. The atoms then move, by 3.2 amu^½ Å in mass-weighted distance, and give 0.68 eV to phonons, so the emission peaks at 0.73 eV. Of that relaxation, 0.09 eV is the correction for the cell's size, mostly for the ions' polarisation beyond it. The motion and its forces are only those within the cell. By the forces that set off that motion, the phonons' mean energy is 33 meV, and so the Huang–Rhys factor is 21. That makes the band 0.35 eV wide at half its height in the cold, and 0.47 eV at 300 K. The two states' parabolas cross 0.20 eV up, which is the classical barrier to capture without light. Any error in HSE06's gap passes into these energies. Stiff modes rule the phonons' mean energy, so the Huang–Rhys factor is a lower bound. In our tests in GaN, this method's emission peaks were 0.15 to 0.9 eV too low.", "No run was made at a charge of 0, so a deeper state there isn't ruled out. No run was made at a negative charge, since the search stops where PBEsol shows no level of the defect's own for more electrons, so such a state isn't ruled out. No search was made for a distortion that traps its electron on the host's atoms, and one so light is taken to stay free.", "With the Fermi level less than 0.38 eV above the valence-band top its energy is below zero, so it would form until it had pushed the Fermi level back.", "The size correction reaches 2.0 eV, so the energy at a charge of +3 is less sure. The charge +2 is stable by only 0.07 eV, which is within this method's error, so it may not be stable at all. Each charge's spin was chosen at a k-point that splits degenerate levels, and in PBEsol unless another came close there, so a higher one may be the true one. Only its likeliest places were calculated, so a lower one may have been missed. Only the nearest neighbours are listed, so longer bonds may be left out.", "The remaining notes are on the crystal's structure and ground state.", "The crystal lies 23 meV per atom above another structure of this formula, one built by analogy with a form of ZnAl₂Se₄, in space group I-4."]}, "run_times": {"this_property": ["Our DFT code, r²SCAN single point, 2 runs (7 atoms): 10 s (256 k-points) and 11 s (64 k-points) on 4 vCPUs.", "Our DFT code, r²SCAN single point with band energies, 3 runs (7 atoms): from 6 s (128 k-points, bands at 4 k-points) to 9 s (64 k-points, bands at 59 k-points) on 4 vCPUs, summing to 23 s.", "Our DFT code, HSE06 single point with band energies (7 atoms, 64 k-points, bands at 2 k-points): 21 s on 16 vCPUs (AMD EPYC).", "Our DFT code, r²SCAN DFPT Γ-point phonons, permittivity and Born charges with their ground state (7 atoms, 98 k-points, 392-point k-mesh for the density and further k-points of its own for the field's response): 3.4 min on 4 vCPUs (Intel Xeon Platinum 8259CL).", "pydefect, finite-size charge corrections, 13 runs: 2 to 3 s each on 4 vCPUs (Intel Xeon), summing to 28 s.", "Its runs, timed or not, include those on the perfect crystal, and any on an element, but not those behind its hull of competing phases."]}}